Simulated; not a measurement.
{"formula": "LiInBr2", "space_group": "Pnma", "property": "electric field gradients and quadrupole couplings", "method": {"name": "r²SCAN+rVV10", "program": "dft", "known_error": "In our tests on 74 crystals, 83 quadrupole couplings of various elements lay typically 10% from the measured ones, and within 25% four times in five, though small ones can be far off."}, "notes": ["The gradients are for atoms at rest. Vzz is the tensor's principal value of largest size. A coupling is the size of eQVzz/h, for the isotope's tabulated quadrupole moment Q (Stone, IAEA, INDC(NDS)-0833, 2021). A site's number counts its element's sites in the structure's order.", "Spin–orbit coupling is left out, which can move the gradients at and beside In. In our tests it moved some heavy elements' by next to nothing, and Bi's in Bi₂Se₃ by over half.", "The remaining notes are on the crystal's structure and ground state.", "The gap of a halide in r²SCAN+rVV10 is typically 25 to 35% too narrow, by our tests."], "caution": "Some of these results are doubtful; see the notes after them.", "structure": {"cell": {"a": 7.556, "b": 5.061, "c": 11.364}, "sites": [["Li", "4c", 0.0985, 0.25, 0.0945], ["In", "4c", 0.3494, 0.25, 0.8387], ["Br", "4c", 0.342, 0.25, 0.5628], ["Br", "4c", 0.4161, 0.25, 0.2196]], "relaxed_in": "r²SCAN+rVV10", "starting_structure": "a calculated one from the Alexandria database"}, "values": {"sites": {"Li": {"Vzz_1e21_V_per_m2": 0.04, "asymmetry": 0.9, "isotope": "7Li", "quadrupole_coupling_size_MHz": 0.038, "highest_NQR_line_MHz": 0.022}, "In": {"Vzz_1e21_V_per_m2": 3.44, "asymmetry": 0.27, "isotope": "115In", "quadrupole_coupling_size_MHz": 64.3, "highest_NQR_line_MHz": 10.7}, "Br1": {"Vzz_1e21_V_per_m2": -5.02, "asymmetry": 0.75, "Vzz_axis": "along a", "isotope": "79Br", "quadrupole_coupling_size_MHz": 37.5, "highest_NQR_line_MHz": 20.4}, "Br2": {"Vzz_1e21_V_per_m2": 5.12, "asymmetry": 0.84, "Vzz_axis": "along b", "isotope": "79Br", "quadrupole_coupling_size_MHz": 38.2, "highest_NQR_line_MHz": 21.2}}}, "ground_state": {"method": "r²SCAN+rVV10", "program": "dft", "energy_above_hull_meV_per_atom": 55, "magnetic_order": "none"}, "notes_on_the_results": {"notes": ["By Löwdin's projections, Br1's p orbital along the axis of Vzz holds 1.89 electrons, and the two across it 1.85 each on average; Br2's p orbital along the axis of Vzz holds 1.77 electrons, and the two across it 1.86 each on average. These counts move charge from anions to cations, so they compare only between sites with like neighbours, and to about 0.03 electron. In our tests an imbalance of under 0.2 electron followed the gradient poorly.", "Where the asymmetry is near 1, Vzz's sign and axis say little.", "The remaining notes are on the crystal's structure and ground state.", "The crystal's relaxation moved far from the starting structure.", "The crystal's relaxation began in space group Pna2_1 with 16 atoms in the primitive cell, and ended within 0.03 Å of the higher symmetry of space group Pnma."]}, "run_times": {"this_property": ["r²SCAN+rVV10 single point with electric field gradients (16 atoms, 96 k-points): 24 s on 16 vCPUs (Intel Xeon).", "r²SCAN+rVV10 single point (16 atoms, 96 k-points): 25 s on 16 vCPUs (Intel Xeon).", "Together these used 13 vCPU-minutes."]}}